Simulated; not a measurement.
{"formula": "Sc4Rh2Cu", "space_group": "R-3m", "property": "electric field gradients and quadrupole couplings", "method": {"name": "r²SCAN", "program": "dft", "known_error": "In our tests on 74 crystals, 83 quadrupole couplings of various elements lay typically 10% from the measured ones, and within 25% four times in five, though small ones can be far off."}, "notes": ["The gradients are for atoms at rest. Vzz is the tensor's principal value of largest size. A coupling is the size of eQVzz/h, for the isotope's tabulated quadrupole moment Q (Stone, IAEA, INDC(NDS)-0833, 2021). A site's number counts its element's sites in the structure's order."], "caution": "Some of these results are doubtful; see the notes after them.", "values": {"sites": {"Sc1": {"Vzz_1e21_V_per_m2": -2.42, "asymmetry": 0.0, "isotope": "45Sc", "quadrupole_coupling_size_MHz": 12.9, "highest_NQR_line_MHz": 2.76}, "Sc2": {"Vzz_1e21_V_per_m2": 2.19, "asymmetry": 0.0, "isotope": "45Sc", "quadrupole_coupling_size_MHz": 11.6, "highest_NQR_line_MHz": 2.5}, "Rh": {"Vzz_1e21_V_per_m2": null}, "Cu": {"Vzz_1e21_V_per_m2": -0.14, "asymmetry": 0.0, "Vzz_axis": "along c (towards a neighbouring Sc)", "isotope": "63Cu", "quadrupole_coupling_size_MHz": 0.736, "highest_NQR_line_MHz": 0.368}}}, "structure": {"cell": {"a": 4.529, "c": 22.046}, "sites": [["Sc", "6c", 0, 0, 0.1276], ["Sc", "6c", 0, 0, 0.3785], ["Rh", "6c", 0, 0, 0.253], ["Cu", "3a", 0, 0, 0]], "relaxed_in": "r²SCAN", "starting_structure": "a calculated one from the Alexandria database"}, "ground_state": {"method": "r²SCAN", "program": "dft", "energy_above_hull_meV_per_atom": 42, "magnetic_order": "none"}, "notes_on_the_results": {"notes": ["In 10²¹ V/m², Vzz comes out as −0.17 (asymmetry 0.00) at Rh. That isn't given as a value, since it changes much with the k-points.", "At Cu, a coarser mesh of k-points changes the gradient by 15%.", "By Löwdin's projections, Cu's d orbitals hold 9.69 electrons, and dxy + dx²−y² − (dxz + dyz)/2 − dz² is 0.00, with z along the axis of Vzz. These counts move charge from anions to cations, so they compare only between sites with like neighbours, and to about 0.03 electron. A positive imbalance makes Vzz more positive, but uneven p orbitals, which aren't counted, often outweigh it.", "At Sc1 and Sc2, a coarser mesh of k-points may change the gradient by up to a quarter, or by 0.04 × 10²¹ V/m² where it is small."]}, "run_times": {"this_property": ["r²SCAN single point with electric field gradients (7 atoms, 2,916 k-points): 15 s on 16 vCPUs (AMD EPYC).", "r²SCAN single point with electric field gradients (7 atoms, 1,372 k-points): 23 s on 4 vCPUs (AMD EPYC).", "r²SCAN single point (7 atoms, 864 k-points): 23 s on 4 vCPUs (AMD EPYC).", "Together these used 7.1 vCPU-minutes."]}}